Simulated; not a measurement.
{"formula": "Rb2Pu(BO3)2", "space_group": "R-3m", "property": "effective masses", "method": {"name": "r²SCAN without spin–orbit coupling or phonons, as the bare bands' conductivity masses, averaged over each edge's carriers at 300 K", "program": "The DFT code and BoltzTraP2 26.3.1", "known_error": "We have no test on magnets or on bands as narrow as its electrons', whose masses depend strongly on the functional, and whose real carriers often hop as small polarons."}, "notes": ["A carrier's mass is the harmonic mean over directions.", "The distance to the next band is the least at one k-point, among the states within 0.1 eV of the edge.", "The masses are averaged over magnetic domains.", "A density-of-states mass is that of one band with both spins which would hold as many carriers.", "The moments are held in their order, which a real crystal may have lost at 300 K. Another order, even of nearly the same energy, can halve or double a heavy mass.", "Values are capped at 50 mₑ. A heavier mass is only rough, and the interpolation's noise can make it far too light.", "In reality an actinide's 5f bands are much changed by spin–orbit coupling and by correlation, which are left out, so the figures for any edge that is made of them are only a rough guide.", "Coordinates of k are in the reciprocal axes of the conventional cell.", "The remaining notes are on the crystal's structure and ground state.", "A partly filled 5f shell has several states in r²SCAN, and a calculation can end in one that is up to 0.1 eV per atom above the lowest, with another gap and another ranking of the magnetic orders.", "r²SCAN puts the filled 5f levels of plutonium too high and the empty ones too low, so the real gap may be much wider than r²SCAN's, as it was by 1.5 to 2 eV in our tests of three dioxides.", "With spin–orbit coupling a gap in r²SCAN is usually too narrow, so it needn't be nearer the real one than the gap without.", "r²SCAN can choose the wrong magnetic order, or give one to a crystal that really has none."], "caution": "Some of these results are doubtful; see the notes after them.", "values": {"electron_mass_mₑ": 6.6, "electron_masses_by_direction_mₑ": {"in the ab plane": 4.7, "along c": 35}, "electron_density_of_states_mass_mₑ": 3.8, "effective_density_of_conduction_states_at_300_K_per_cm3": 1.8e+20, "conduction_bottom_at": "zone-boundary point k = (0, 0, 1.5)", "distance_to_the_next_conduction_band_of_its_spin_eV": 0.26, "distance_to_the_conduction_bottom_of_the_other_spin_eV": 0.99, "hole_mass_mₑ": 2.2, "hole_masses_by_direction_mₑ": {"in the ab plane": 1.5, "along c": "over 50"}, "hole_density_of_states_mass_mₑ": 3.1, "effective_density_of_valence_states_at_300_K_per_cm3": 1.4e+20, "valence_top_at": "zone-boundary point k = (0, 0, 1.5)", "distance_to_the_next_valence_band_of_its_spin_eV": 0.29, "distance_to_the_valence_top_of_the_other_spin_eV": 0.91}, "structure": {"cell": {"a": 5.526, "c": 18.677}, "sites": [["Rb", "6c", 0, 0, 0.2095], ["Pu", "3a", 0, 0, 0], ["B", "6c", 0, 0, 0.4029], ["O", "18h", 0.1442, 0.8558, 0.5964]], "relaxed_in": "r²SCAN", "starting_structure": "a calculated one from the Alexandria database"}, "ground_state": {"method": "r²SCAN", "program": "dft", "energy_above_hull_meV_per_atom": 28, "magnetic_order": "ferromagnetic", "kind_of_order_is_decided_in_this_method": false}, "notes_on_the_results": {"notes": ["Holes, whose edge lies at the zone-boundary point k = (0, 0, 1.5): 1.47 mₑ in the ab plane and 280 along c, with a harmonic mean of 2.20. Their density-of-states mass, that of one band with both spins which would hold as many carriers as all their valleys do, is 3.08 mₑ. At the edge's own wavevector, the next band of its spin lies 0.41 eV lower. Among the states within 0.1 eV of the edge, that vertical distance falls to about 0.29 eV. The other spin's edge lies about 0.91 eV lower.", "The gap of these bands, 1.07 eV, is well under HSE06's, 2.80, so their edges may be other states than the real ones, or have other shapes.", "The remaining notes are on the crystal's structure and ground state.", "The ground state's moments on plutonium are the spins alone, without the orbital moments that spin–orbit coupling brings. The real moments on plutonium, and their order, may be quite different, or they may vanish.", "The magnetic order is undecided, since an order that lay near or below parallel spins in rougher runs has no final run on this structure.", "A distortion to a lower symmetry strains the crystal by up to 0.4% and shifts atoms by up to 0.02 Å, which is averaged out in the structure that is given."]}, "run_times": {"this_property": ["r²SCAN single point with band energies, 5 runs (11 atoms, 245 k-points, spin-polarised): from 20 s (bands at 253 k-points) to 54 s (bands at 320 k-points) on 16 vCPUs, summing to 3.4 min.", "BoltzTraP2, band interpolation and Boltzmann transport (11 atoms, 4 bands, 596 irreducible k-points): 8 s on 4 vCPUs (Intel Xeon).", "Together these used 55 vCPU-minutes."]}}